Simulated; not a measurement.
{"formula": "BaSnF6", "space_group": "R-3", "property": "point defect", "of": {"defect": "F vacancy"}, "method": {"name": "HSE06 supercell at one k-point, with the atoms held where r²SCAN left them after a search in PBEsol, and corrected for its size", "program": "VASP 6.6.1, with our DFT code for the band gap and the permittivities, and pydefect 0.10.1 for the correction", "known_error": "Seven anion vacancies' levels were 0.5 eV from measured ones on average."}, "notes": ["Charges from +1 to −1 were calculated, in a supercell of 64 atoms whose images lie 9.9 Å apart. There, at one mean-value k-point, away from Γ, VASP relaxed five defect structures with PBEsol, and then, with r²SCAN, the best at each charge that the defect held. A relaxation stops, often at its first step in the second functional, once it is predicted to gain under 4 meV more in the first or 8 meV in the second, and that gain is counted. One that runs out of steps may have up to 50 meV left. The size correction (after Kumagai and Oba) uses a static permittivity of 8.5 to 8.6 by axis.", "VASP then ran HSE06 on three of the defect's structures and on the perfect cell, with the atoms held. Those are the states that were stable in r²SCAN or might become so, and the hybrid hasn't tested any other charge. The valence-band top is the perfect cell's highest level, moved by r²SCAN's step from its k-point to the true top, and the gap of 7.8 eV is HSE06's by our DFT code. These values leave out spin–orbit coupling, which hardly changes the ground state's gap.", "The remaining notes are on the crystal's structure and ground state.", "The gap of a halide in r²SCAN is typically 25 to 35% too narrow, by our tests."], "caution": "Some of these results are doubtful; see the notes after them.", "values": {"host_band_gap_eV": 7.85, "stable_charges": [1, 0, -1], "transition_levels": [{"charges": "+1/0", "above_valence_band_eV": 5.44, "below_conduction_band_eV": 2.41}, {"charges": "0/-1", "above_valence_band_eV": 5.69, "below_conduction_band_eV": 2.16}]}, "structure": {"cell": {"a": 7.407, "c": 7.383}, "sites": [["Ba", "3a", 0, 0, 0], ["Sn", "3b", 0, 0, 0.5], ["F", "18f", 0.0669, 0.2346, 0.6657]], "relaxed_in": "r²SCAN", "starting_structure": "a calculated one from the Materials Project"}, "ground_state": {"method": "r²SCAN", "program": "our DFT code", "energy_above_hull_meV_per_atom": 0, "magnetic_order": "none"}, "notes_on_the_results": {"notes": ["As the Fermi level rises through the gap, the defect's charge goes from +1 to 0, then −1. (+1/0) lies 5.44 eV above the valence-band top and 2.41 eV below the conduction-band bottom. (0/−1) lies 5.69 eV above the valence-band top and 2.16 eV below the conduction-band bottom.", "Counting from the valence-band top, the study from r²SCAN's energies, in the same gap, has (+1/0) at 5.30 eV; (0/−1) at 5.70 eV.", "At a charge of +1, its nearest Sn (at first 1.97 Å away) moves about 0.25 Å outwards. At a charge of 0, with one unpaired electron and 55% of the atoms' spin on one Sn, its nearest Sn (at first 1.97 Å away) moves about 0.15 Å inwards. At a charge of −1, its nearest Sn (at first 1.97 Å away) moves about 0.4 Å inwards.", "HSE06 often makes so wide a gap too narrow, by a few tenths of an eV or, in the widest, by over 2 eV, so levels may lie further from one edge or both than is given, and one just inside the true gap may be missed."]}, "run_times": {"this_property": ["Our DFT code, r²SCAN single point (8 atoms, 81 k-points): 6 s on 4 vCPUs (AMD EPYC).", "Our DFT code, HSE06 single point (8 atoms, 54 k-points): 15 s on 16 vCPUs (AMD EPYC).", "Our DFT code, r²SCAN single point with band energies (8 atoms, 160 k-points, bands at 4 k-points): 7 s on 4 vCPUs (AMD EPYC).", "Our DFT code, r²SCAN DFPT Γ-point phonons, permittivity and Born charges with their ground state (8 atoms, 81 k-points, further k-points of its own for the field's response): 13 s on 16 vCPUs (AMD EPYC).", "pydefect, finite-size charge corrections, 6 runs: 2 to 4 s each on 4 vCPUs, summing to 18 s.", "Its runs, timed or not, include those on the perfect crystal, and the semilocal search for the defect's structures."]}}